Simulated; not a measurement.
{"formula": "CaMg2Ga", "space_group": "Cmcm", "property": "surface energy and work function", "of": {"face": "(0 0 1)", "termination": "half a plane of CaGa, with Mg at 1.53 Å beneath it as cut"}, "method": {"name": "r²SCAN on a slab", "program": "dft"}, "notes": ["The cut leaves half of one plane on each side, and a face that ends in a whole plane can have very different values.", "The cut breaks 20.5 Ca–Mg (3.41 to 3.56 Å), 12.3 Mg–Ga (2.82 to 2.83 Å), 4.1 Ca–Ga (3.23 Å) and 4.1 Mg–Mg (3.05 Å) bonds per nm², for the two new faces together.", "The slab is bare and stoichiometric. A learned potential (PET-OMat) chose its cut and starting positions, from which r²SCAN relaxed it, with its middle held."], "caution": "Some of these results are doubtful; see the notes after them.", "structure": {"cell": {"a": 4.463, "b": 10.953, "c": 7.904}, "sites": [["Ca", "4c", 0, 0.0653, 0.25], ["Mg", "8f", 0, 0.3536, 0.0569], ["Ga", "4c", 0, 0.7779, 0.25]], "relaxed_in": "r²SCAN", "starting_structure": "a calculated one from the Alexandria database", "slab": {"atoms": 32, "thickness_A": 15.8, "surface_cell": {"a": 5.91, "b": 8.65, "gamma": 72.9}}}, "values": {"surface_energy_J_per_m2": null, "work_function_eV": null}, "ground_state": {"method": "r²SCAN", "program": "dft", "energy_above_hull_meV_per_atom": 0, "magnetic_order": "none"}, "notes_on_the_results": {"notes": ["More than 3.5 Å below the face, neighbouring atoms move 0.6 Å against each other as the slab relaxes, so it may no longer be a piece of this crystal. So its figures are unreliable, and none is given as a value."], "on_the_method": {"known_error": "None applies, since it gives no value."}}, "run_times": {"this_property": ["The learned potential PET-OMat, first guess at the structure, which DFT may not use (8 atoms): 10 s on 4 vCPUs (Intel Xeon).", "The learned potential PET-OMat, screening and relaxations of candidate slabs, 3 runs (at most 112 atoms): from 25 s (1 face) to 1.8 min (14 faces) on 16 vCPUs, summing to 3.0 min.", "r²SCAN relaxation in a fixed cell, 4 runs (cell with vacuum): from 23 s (24 atoms, 45 k-points, 4 steps) to 1.9 min (32 atoms, 35 k-points, 6 steps) on 16 vCPUs (Intel Xeon), summing to 3.2 min.", "r²SCAN single point, 8 runs: from 12 s (8 atoms, 1,521 k-points) to 1.7 min (32 atoms, 70 k-points, cell with vacuum) on 16 vCPUs (Intel Xeon), summing to 5.0 min.", "Together these used 3.0 vCPU-hours.", "These runs were for 4 cuts of its faces together."]}}